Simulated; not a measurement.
{"formula": "KPrP4O12", "space_group": "P2_1", "property": "dielectric response", "method": {"name": "r²SCAN perturbation theory, at 0 K", "program": "our DFT code", "known_error": "In our tests against measurements, in r²SCAN, electronic permittivities of main-group and closed-shell compounds were typically 4% too high (65 crystals), and static ones under 20 were 4% off (85, mostly measured at room temperature); in oxides with 4f in the core, three electronic ones were within 7% and four static ones under 30 were 1 to 22% off."}, "notes": ["The indices and the reflectance, at normal incidence, hold well below the gap and above the vibrations, and the polarisability is by Clausius and Mossotti's relation. A single permittivity is a mean over directions, and the single index and the reflectance follow from the mean electronic permittivity. The principal indices are listed lowest first, and the birefringence is their spread.", "Tensors have x along a and y in the plane of a and b, and a Born tensor is that of the atom at its site's listed position, with a row for each direction of the field. An element's sites are numbered in the structure's order.", "The listed frequencies are harmonic, at Γ and transverse, with each degenerate set given once. Stability away from Γ wasn't calculated.", "The static permittivity is for a cell that keeps its shape, so it leaves out any part from a piezoelectric strain.", "The remaining notes are on the crystal's structure and ground state.", "Pr is calculated as trivalent, with its 4f electrons held in the core, so their moment and levels are left out. Its PAW file is pslibrary's, regenerated with an added f projector that was set by agreement with VASP.", "Pr's filled 4f level can really lie above the anions' bands, and narrow the gap greatly.", "The gap in r²SCAN is usually too narrow, unless a real 4f level lies inside it."], "values": {"static_permittivity": 6.41, "electronic_permittivity": 2.56, "ionic_permittivity": 3.86, "refractive_index": 1.6, "principal_refractive_indices": [1.59, 1.598, 1.608], "birefringence": 0.017, "reflectance_below_the_gap": 0.053, "electronic_polarisability_Å3_per_formula_unit": 20.5, "static_permittivity_tensor": [[6.44, 0, -0.14], [0, 6.72, 0], [-0.14, 0, 6.08]], "electronic_permittivity_tensor": [[2.57, 0, -0.01], [0, 2.53, 0], [-0.01, 0, 2.57]], "born_charges_e": [{"site": "K", "mean": 1.21, "tensor": [[1.26, 0.03, 0.02], [0.1, 1.1, -0.03], [-0.03, 0.01, 1.28]]}, {"site": "Pr", "mean": 4.22, "tensor": [[4.1, -0.09, -0.32], [0.4, 4.37, -0.04], [0.02, -0.2, 4.17]]}, {"site": "P1", "mean": 3.62, "tensor": [[3.84, -0.39, -0.13], [0.05, 3.32, -0.32], [-0.23, -0.18, 3.7]]}, {"site": "P2", "mean": 3.6, "tensor": [[3.93, -0.01, 0.36], [-0.37, 3.16, -0.25], [0.35, 0.16, 3.7]]}, {"site": "P3", "mean": 3.72, "tensor": [[3.56, 0.16, 0.4], [-0.39, 3.89, -0.09], [-0.29, -0.24, 3.71]]}, {"site": "P4", "mean": 3.61, "tensor": [[3.73, 0.35, -0.42], [-0.34, 3.36, -0.29], [-0.24, 0.04, 3.74]]}, {"site": "O1", "mean": -1.58, "tensor": [[-1.7, 0.53, -0.35], [0.6, -1.87, 0.38], [-0.31, 0.22, -1.17]]}, {"site": "O2", "mean": -1.74, "tensor": [[-1.51, -0.36, -1.02], [-0.21, -1.29, -0.6], [-0.83, -0.64, -2.42]]}, {"site": "O3", "mean": -1.72, "tensor": [[-1.92, 0.29, 0.87], [0.36, -1.15, -0.43], [0.98, -0.4, -2.1]]}, {"site": "O4", "mean": -1.59, "tensor": [[-1.23, 0.16, -0.09], [0.16, -1.32, 0.58], [-0.12, 0.67, -2.2]]}, {"site": "O5", "mean": -1.54, "tensor": [[-1.38, -0.42, 0.1], [-0.57, -1.99, 0.2], [0.09, 0.22, -1.25]]}, {"site": "O6", "mean": -1.76, "tensor": [[-2.58, 1.11, 0], [0.98, -1.79, -0.06], [0.07, -0.02, -0.92]]}, {"site": "O7", "mean": -1.59, "tensor": [[-1.73, 0.63, 0.19], [0.64, -1.79, -0.18], [0.11, -0.22, -1.25]]}, {"site": "O8", "mean": -1.75, "tensor": [[-3.07, 0.65, 0.13], [0.54, -1.17, 0.14], [0.08, 0.11, -1.0]]}, {"site": "O9", "mean": -1.61, "tensor": [[-1.13, -0.17, -0.07], [-0.06, -2.45, -0.55], [0, -0.37, -1.25]]}, {"site": "O10", "mean": -1.66, "tensor": [[-1.57, -0.17, -0.77], [0, -1.14, -0.12], [-0.69, -0.27, -2.27]]}, {"site": "O11", "mean": -1.63, "tensor": [[-1.38, -0.14, 0.46], [-0.28, -1.34, 0.49], [0.53, 0.62, -2.17]]}, {"site": "O12", "mean": -1.81, "tensor": [[-1.22, 0.57, 0.63], [0.31, -1.9, -1.16], [0.5, -1.17, -2.31]]}], "infrared_active_frequencies_cm-1": [66, 67, 70, 71, 83, 86, 92, 96, 101, 111, 114, 120, 123, 129, 138, 139, 144, 145, 151, 154, 157, 163, 165, 171, 176, 176, 189, 196, 196, 205, 209, 220, 221, 236, 243, 265, 268, 269, 278, 309, 313, 320, 326, 327, 330, 340, 344, 366, 370, 390, 396, 400, 400, 427, 430, 449, 451, 468, 470, 482, 490, 494, 502, 526, 528, 531, 534, 536, 553, 560, 564, 587, 590, 663, 672, 713, 718, 738, 749, 778, 785, 896, 897, 1005, 1007, 1025, 1040, 1071, 1073, 1078, 1083, 1117, 1123, 1128, 1130, 1173, 1179, 1215, 1224, 1233, 1234, 1250, 1250, 1253, 1326], "permittivity_that_each_adds": [0.12, 0.03, 0.04, 0.15, 0.09, 0.02, 0.01, 0.02, 0.01, 0.02, 0.01, 0.01, 0.02, 0.04, 0.09, 0.09, 0.01, 0.21, 0.01, 0.2, 0.04, 0.02, 0.13, 0.38, 0.01, 0.13, 0.23, 0.09, 0.0, 0.14, 0.02, 0.03, 0.0, 0.12, 0.01, 0.0, 0.02, 0.0, 0.0, 0.03, 0.0, 0.0, 0.01, 0.01, 0.0, 0.0, 0.0, 0.0, 0.03, 0.0, 0.01, 0.0, 0.01, 0.0, 0.08, 0.02, 0.0, 0.0, 0.21, 0.05, 0.02, 0.03, 0.02, 0.04, 0.0, 0.01, 0.05, 0.05, 0.0, 0.0, 0.01, 0.0, 0.0, 0.0, 0.0, 0.0, 0.0, 0.02, 0.01, 0.01, 0.01, 0.0, 0.12, 0.06, 0.07, 0.07, 0.0, 0.0, 0.0, 0.03, 0.0, 0.0, 0.0, 0.0, 0.01, 0.0, 0.0, 0.0, 0.01, 0.06, 0.01, 0.0, 0.06, 0.04, 0.0], "other_optical_frequencies_cm-1": [], "highest_polar_longitudinal_frequency_cm-1": 1328}, "structure": {"cell": {"a": 7.317, "b": 8.514, "c": 8.06, "beta": 92.02}, "sites": [["K", "2a", 0.2301, -0.0111, 0.2797], ["Pr", "2a", 0.2654, 0.3043, 0.7573], ["P", "2a", 0.0664, 0.9275, 0.9001], ["P", "2a", 0.1223, 0.5577, 0.3965], ["P", "2a", 0.3972, 0.7268, 0.8946], ["P", "2a", 0.4983, 0.9521, 0.6196], ["O", "2a", 0.039, 0.7113, 0.3495], ["O", "2a", 0.0442, 0.423, 0.2742], ["O", "2a", 0.0621, 0.3956, 0.9646], ["O", "2a", 0.1097, 0.5, 0.5697], ["O", "2a", 0.1848, 0.0681, 0.9253], ["O", "2a", 0.1869, 0.7737, 0.8698], ["O", "2a", 0.3304, 0.0512, 0.612], ["O", "2a", 0.3312, 0.5653, 0.3456], ["O", "2a", 0.417, 0.5674, 0.822], ["O", "2a", 0.4592, 0.7567, 0.0699], ["O", "2a", 0.4707, 0.3505, 0.5273], ["O", "2a", 0.4916, 0.3501, 0.2145]], "relaxed_in": "r²SCAN", "starting_structure": "a measured one from the Crystallography Open Database"}, "ground_state": {"method": "r²SCAN", "program": "our DFT code", "energy_above_hull_meV_per_atom": 0, "magnetic_order_without_4f_moments": "none"}, "notes_on_the_results": {"notes": ["Of the 3.86 that the ions add to the mean permittivity, 0.38 comes from the vibration at 171 cm⁻¹ (kinetic energy 55% O, 31% Pr and 10% P). The lowest vibration that adds 0.1 or more is at 66 cm⁻¹ (41% O, 29% K and 20% P), and adds 0.12. The polar vibrations' mean frequency, weighted by what each adds and taken over inverse squares, is 151 cm⁻¹.", "The lowest optical vibration's kinetic energy is 41% O, 29% K and 20% P, and the highest one's 56% O and 44% P."]}, "run_times": {"this_property": ["Our DFT code, r²SCAN DFPT Γ-point phonons, permittivity and Born charges with their ground state (36 atoms, 24 k-points): 40 min on 16 vCPUs (Intel Xeon)."]}}